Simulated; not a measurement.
{"formula": "AgSbSO2F6", "space_group": "P2_1/c", "property": "band gap under pressure", "method": {"name": "r²SCAN, from cells of slightly less and more volume with the shape and atoms relaxed, at 0 K", "program": "dft", "known_error": "In our tests of r²SCAN on nine mostly stiff crystals without moments, the gap's dE/d ln V was on average 1.0 eV from the measured one and its dE/dP 7 meV per GPa, though a soft crystal's error per GPa can be many times that."}, "notes": ["The slopes leave out spin–orbit coupling, which can change them.", "The remaining notes are on the crystal's structure and ground state.", "r²SCAN puts Cu's and Ag's filled d levels too high, so such a compound's gap is typically 1 to 2 eV too narrow, and can close.", "With spin–orbit coupling a gap in r²SCAN is usually too narrow, so it needn't be nearer the real one than the gap without."], "caution": "Some of these results are doubtful; see the notes after them.", "values": {"gap_slope_with_pressure_meV_per_GPa": -108, "gap_slope_with_log_volume_eV": 2.06, "least_direct_gap_slope_with_log_volume_eV": 2.06, "hydrostatic_bulk_modulus_GPa": 19.1}, "structure": {"cell": {"a": 7.535, "b": 8.099, "c": 13.231, "beta": 123.58}, "sites": [["Ag", "4e", 0.2068, 0.2426, 0.4666], ["Sb", "4e", 0.132, 0.7407, 0.3742], ["S", "4e", 0.5019, 0.575, 0.7259], ["O", "4e", 0.3639, 0.0459, 0.6449], ["O", "4e", 0.4174, 0.0707, 0.1508], ["F", "4e", 0.0789, 0.6925, 0.4958], ["F", "4e", 0.0698, 0.5344, 0.881], ["F", "4e", 0.1588, 0.2008, 0.2479], ["F", "4e", 0.1745, 0.714, 0.7481], ["F", "4e", 0.2005, 0.5146, 0.3747], ["F", "4e", 0.4245, 0.7188, 0.9928]], "relaxed_in": "r²SCAN", "starting_structure": "a calculated one from the Materials Project"}, "ground_state": {"method": "r²SCAN", "program": "dft", "energy_above_hull_meV_per_atom": 1, "band_gap_eV": 2.68, "band_gap_with_spin_orbit_eV": 2.55, "magnetic_order": "none"}, "notes_on_the_results": {"notes": ["With 2% less and more volume (steps of 0.02 in ln V), and the shape and atoms relaxed, the pressure changes by +0.42 and −0.35 GPa, which is a bulk modulus of 19.1 GPa. Each 1% of volume changes a by 0.37%, b by 0.41% and c by 0.30%, and the angles too.", "The r²SCAN gap changes by −44 meV when squeezed and by +39 meV when stretched, so dE/d ln V is 2.06 eV and dE/dP is −107.7 meV per GPa.", "The gap stays direct, so the least direct gap has nearly the same slope.", "Its elastic constants didn't settle whether the structure is mechanically stable, and these results are for it with its symmetry kept.", "The remaining notes are on the crystal's structure and ground state.", "The ground state's band edges weren't searched for again with spin–orbit coupling, so its gap with that may be too wide."]}, "run_times": {"this_property": ["r²SCAN relaxation in a fixed cell, 9 runs (44 atoms, 60 k-points): from 34 s (1 step) to 83 s (6 steps) on 16 vCPUs (AMD EPYC), summing to 8.8 min.", "r²SCAN single point with band energies, 3 runs (44 atoms, 18 k-points, bands at 49 k-points): 23 to 28 s each on 16 vCPUs (AMD EPYC), summing to 76 s.", "Together these used 2.7 vCPU-hours."]}}